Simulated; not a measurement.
{"formula": "CaGa4O7", "space_group": "Pmn2_1", "property": "band gap", "method": {"name": "HSE06, without phonons or spin–orbit coupling, but for the values that name the coupling", "program": "dft"}, "notes": ["Coordinates of k are in the reciprocal axes of the conventional cell."], "caution": "The crystal's structure or ground state is in some doubt; see the notes after the results.", "structure": {"cell": {"a": 13.138, "b": 5.233, "c": 4.945}, "sites": [["Ca", "2a", 0, 0.057, 0], ["Ga", "4b", 0.1176, 0.6608, 0.462], ["Ga", "4b", 0.2483, 0.1752, 0.4467], ["O", "2a", 0, 0.802, 0.3426], ["O", "4b", 0.124, 0.7597, 0.8193], ["O", "4b", 0.129, 0.3279, 0.3617], ["O", "4b", 0.23, 0.8387, 0.3195]], "relaxed_in": "r²SCAN", "starting_structure": "a calculated one from the Alexandria database"}, "values": {"band_gap_eV": 4.47, "gap_type": "indirect, but nearly direct", "valence_top_at": "zone-boundary point k = (0, 0.5, 0)", "conduction_bottom_at": "Γ", "least_direct_gap_eV": 4.49, "least_direct_gap_at": "Γ", "band_gap_with_spin_orbit_eV": 4.47}, "ground_state": {"method": "r²SCAN", "program": "dft", "energy_above_hull_meV_per_atom": 109, "band_gap_eV": 3.36, "magnetic_order": "none"}, "notes_on_the_results": {"notes": ["Spin–orbit coupling doesn't change the gap in r²SCAN on this structure, and so is taken not to change HSE06's.", "The remaining notes are on the crystal's structure and ground state.", "The crystal lies 109 meV per atom above another structure of this formula, a measured one (COD 2002230) in space group C2/c."], "on_the_method": {"known_error": "In our tests on crystals other than halides to which it gave 4 to 6 eV, HSE06 missed 14 measured band gaps by 0.4 eV on average, nearly always too narrow, and 28 edges of absorption by as much, either way."}}, "run_times": {"this_property": ["HSE06 single point with band energies (24 atoms, 18 k-points, bands at 6 k-points): 33 s on 16 vCPUs (AMD EPYC).", "r²SCAN+SOC single point with band energies (24 atoms, 32 k-points, with a search for the band edges over many further k-points): 2.2 min on 16 vCPUs (AMD EPYC).", "Together these used 45 vCPU-minutes.", "Of these, the runs added for a study of the band edges with spin–orbit coupling (methods run: r²SCAN+SOC) used 36 vCPU-minutes.", "A calculation may also rest on runs that weren't added for it."]}}